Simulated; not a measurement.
{"formula": "ErBi2O4Cl", "space_group": "P4/mmm", "property": "point defect", "of": {"defect": "S on Cl's site"}, "method": {"name": "HSE06 supercell at one k-point, with the atoms held where r²SCAN left them after a search in PBEsol, and corrected for its size", "program": "VASP 6.6.1, with our DFT code for the band gap and the permittivities, and pydefect 0.10.1 for the correction", "known_error": "Only two deep acceptors' levels were checked, which were 0.06 and 0.13 eV deeper than measured; it binds localised holes less deeply than our study in r²SCAN, by up to 2 eV in the widest gaps."}, "notes": ["Charges from +1 to −1 were calculated, in a supercell of 64 atoms whose images lie 10.9 Å apart. There, at one mean-value k-point, away from Γ, VASP relaxed nine defect structures with PBEsol, and then, with r²SCAN, the best at each charge that the defect held. A relaxation stops, often at its first step in the second functional, once it is predicted to gain under 4 meV more in the first or 8 meV in the second, and that gain is counted. One that runs out of steps may have up to 50 meV left. The size correction (after Kumagai and Oba) uses a static permittivity of 17 to 27 by axis.", "Each charge's spin was chosen at a k-point that splits degenerate levels, and in PBEsol unless another came close there, so a higher one may be the true one. Only the nearest neighbours are listed, so longer bonds may be left out.", "In such a compound of Bi, HSE06's gap may be too wide as well as too narrow, and the levels' depths err with it.", "The remaining notes are on the crystal's structure and ground state.", "Er is calculated as trivalent, with its 4f electrons held in the core, so their moment and levels are left out. Its PAW file is pslibrary's, regenerated with an added f projector that was set by agreement with VASP.", "The gap in r²SCAN is typically 20 to 30% too narrow, by our tests.", "With spin–orbit coupling a gap in r²SCAN is usually too narrow, so it needn't be nearer the real one than the gap without.", "The ground state's values with spin–orbit coupling are our DFT code's without it, plus the changes that VASP finds in r²SCAN, since our DFT code can't add it with our PAW files that hold 4f electrons in the core."], "caution": "Some of these results are doubtful; see the notes after them.", "structure": {"cell": {"a": 3.84, "c": 8.956}, "sites": [["Er", "1a", 0, 0, 0], ["Bi", "2h", 0.5, 0.5, 0.2761], ["O", "4i", 0, 0.5, 0.1513], ["Cl", "1b", 0, 0, 0.5]], "relaxed_in": "r²SCAN", "starting_structure": "a measured one from the Crystallography Open Database"}, "values": {"host_band_gap_eV": 2.45, "stable_charges": null, "transition_levels": [{"charges": "+1/0", "above_valence_band_eV": null, "below_conduction_band_eV": null}, {"charges": "0/-1", "above_valence_band_eV": 1.05, "below_conduction_band_eV": 1.4}]}, "ground_state": {"method": "r²SCAN", "program": "our DFT code", "energy_above_hull_meV_per_atom": 0, "magnetic_order_without_4f_moments": "none"}, "notes_on_the_results": {"notes": ["VASP then ran HSE06 on four of the defect's structures and on the perfect cell, with the atoms held. Those are the states that were stable in r²SCAN or might become so, and the hybrid hasn't tested any other charge. The valence-band top is the perfect cell's highest level, moved by r²SCAN's step from its k-point to the true top, and the gap of 2.4 eV is HSE06's by our DFT code. These values leave out spin–orbit coupling, which narrows the ground state's gap by 0.16 eV. The 4f electrons of Er are held in the core, so any band edge, level or trapping that they would bring is left out.", "A carrier is widely spread in the hybrid. In so small a cell its exchange with itself and the size correction then make its level too deep, so that isn't settled.", "As the Fermi level rises through the gap, the defect's charge seems to go from +1 to 0, then −1. (+1/0) isn't settled, and came out 0.29 eV above the valence-band top and 2.16 eV below the conduction-band bottom. (0/−1) lies 1.05 eV above the valence-band top and 1.40 eV below the conduction-band bottom.", "Counting from the valence-band top, the study from r²SCAN's energies, in the same gap, has (0/−1) at 1.06 eV. That study's energy at a charge of 0 isn't plain r²SCAN's, whose self-interaction tends to spread a carrier. The trapped hole's energy is taken from its orbital, as calculated in the same structure without that carrier.", "At a charge of −1, it has 8 Bi at 3.30 to 3.33 Å, 8 O at 3.66 to 3.69 Å, 4 Cl at 3.86 Å and 2 Er at 4.50 Å, where Cl had 8 Bi at 3.38 Å, 8 O at 3.67 Å, 4 Cl at 3.84 Å and 2 Er at 4.48 Å. At a charge of 0, with one unpaired electron and 69% of the atoms' spin on one S, it has 8 Bi at 3.35 to 3.38 Å, 8 O at 3.67 Å, 4 Cl at 3.80 to 3.84 Å and 2 Er at 4.50 Å, where Cl had 8 Bi at 3.38 Å, 8 O at 3.67 Å, 4 Cl at 3.84 Å and 2 Er at 4.48 Å. At a charge of +1, with two unpaired electrons and 50% of the atoms' spin on one S, it has 8 Bi at 3.37 Å, 8 O at 3.67 Å, 4 Cl at 3.81 Å and 2 Er at 4.51 Å, where Cl had 8 Bi at 3.38 Å, 8 O at 3.67 Å, 4 Cl at 3.84 Å and 2 Er at 4.48 Å.", "At a charge of +1 a carrier has a wide orbital, which in so small a cell gains up to 0.12 eV too much by exchange with itself, so it may be bound that much less. With self-interaction taken out, the study in r²SCAN traps a hole 1.06 eV from the valence-band top, at a charge of 0. Methods can differ by half an eV or more on such a carrier, even on one structure.", "No starting structure put a second hole into the first one's distortion, so a state with two may lie lower than any here, which would deepen its level or add one.", "The remaining notes are on the crystal's structure and ground state.", "The ground state's band edges weren't searched for again with spin–orbit coupling, so its gap with that may be too wide."]}, "run_times": {"this_property": ["Our DFT code, r²SCAN single point, 2 runs (8 atoms): 7 s (72 k-points) and 8 s (294 k-points) on 4 vCPUs (AMD EPYC).", "Our DFT code, HSE06 single point with band energies (8 atoms, 72 k-points, bands at 2 k-points): 31 s on 16 vCPUs (AMD EPYC).", "Our DFT code, r²SCAN single point with band energies (8 atoms, 128 k-points, bands at 4 k-points): 10 s on 4 vCPUs (AMD EPYC).", "Our DFT code, r²SCAN DFPT Γ-point phonons, permittivity and Born charges with their ground state (8 atoms, 100 k-points, 400-point k-mesh for the field's response in a reduced basis, 1,176-point k-mesh for the sum of the electric susceptibility): 99 s on 16 vCPUs (AMD EPYC).", "pydefect, finite-size charge corrections, 17 runs: 2 to 3 s each on 4 vCPUs (AMD EPYC), summing to 41 s.", "Its runs, timed or not, include those on the perfect crystal, and the semilocal search for the defect's structures."]}}